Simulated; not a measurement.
{"film": "IrAl", "face": "IrAl(110)", "precursor": "Ir(EtCp)(cod)", "co_reactants": ["Al(CH3)3", "H2"], "abbreviations": {"EtCpH": "1-ethylcyclopentadiene, C7H10", "EtCp": "ethylcyclopentadienyl, C7H9", "cod": "1,5-cyclooctadiene, C8H12"}, "about": "A calculated cycle of thermal atomic layer deposition (ALD), in growth on one face of the film itself, so it says nothing of nucleation on another material. Its values are calculated, and use a measurement only where they say so. The precursor and the process may never have been tried, and volatility wasn't calculated. * marks an adsorbed species, (g) a gas and (s) a solid. Formulas show which atoms are joined, and no multiple bonds.", "caveat": "In rev-vdW-DF2's tests of this slab with Cl, CO and an adatom, a finer k-mesh than the energies' moved an energy of adsorption by up to 0.04 eV (2.2%), a wider cell (where the site was the same) by 0.02 eV (1.0%), and more held layers by 0.08 eV (4.1%), where the percentages are of those energies' mean size.", "series": ["Thermal ALD on IrAl(110) with Al(CH3)3 and then H2, in which the metal's precursor changes", "Thermal ALD on IrAl(110) from Ir(EtCp)(cod), in which the co-reactant changes", "Thermal ALD from Ir(EtCp)(cod) and Al(CH3)3 and then H2, in which the film or its face changes"], "conditions": "Ir(EtCp)(cod) at 10 Pa for 2 s, then Al(CH3)3 at 100 Pa for 10 s, then H2 at 100 Pa for 10 s, each followed by 5 s in vacuum. Single Al(CH3)3 units are in equilibrium with larger molecules, which are taken to land as such units with no barrier.", "method": {"slab": "The slab was cut from the crystal at rev-vdW-DF2's lattice (a = 3.006 Å), and is 6.5 Å thick, with its lowest 50% of atoms held and Al and Ir outermost. In rev-vdW-DF2 it had the lowest surface energy, by only 1 to 3%, of 8 endings of 5 low-index faces that aren't polar, each in its smallest cell, at chemical potentials midway between those of the film's equilibria with its two neighbouring solids.", "dft": "Plane-wave PAW DFT in our DFT code. Each adsorbed fragment and each step was calculated alone on a slab about 11 to 14 Å wide. Learned potentials proposed poses and paths, and rev-vdW-DF2 gave the structures and the adsorbates' harmonic vibrations. r²SCAN+rVV10, optB88-vdW and RPBE are single points on those. optB88-vdW is close kin to rev-vdW-DF2, so their agreement shows little. RPBE has no dispersion, and can leave a molecule unbound on those structures, which acts as a false barrier to its landing, so its kinetics means little for bulky precursors.", "network": "The steps were listed by rule: the loss of each ligand, the scissions of small fragments, chosen transfers of H and of ligands, and the ways to volatile products. A step outside that list may be faster. A metal complex or silane that any of our cycles doses is taken only in the pose in which it lands, even where a step makes it on the face. Some have a form that is lower by 0.2 to about 2 eV, so such a step can be far too slow. A larger ligand breaks down only by the one or two routes that a rough search with the learned potential PET-MAD found easiest, and takes H in one order. That choice matters: for one Ru precursor, adding other cycles' carbon fragments cut the growth 7 to 600 times, and the precursor's own deposition thousands of times. The co-reactant by itself runs on all this cycle's steps, which depend on the precursor's ligands, so its own deposit, and whether growth counts as self-limited, can differ greatly between cycles on one face.", "rates": "Harmonic transition-state theory, on the adsorbates' own modes less a saddle's lowest, with those under 50 cm⁻¹ raised to that, and ideal gases with their full entropy. There's no tunnelling, and equivalent paths count once. Diffusion and a molecule's landing in its adsorbed state are assumed to have no barrier. An atom joins or leaves a solid, with no barrier, as a bare adatom. On a flat face a lone one usually lies well above the solid, so the last ligand may leave more easily at a real step or island. A metal atom can also do so with one of the face's O, as at a kink, and in a further run with one halogen. Either can give etching, which may or may not be real. Where DFT's layers of a compound film's own elements, or of Al or Zn, gather into islands, atoms also pass straight between those and the solids, which can speed etching as well as growth, though a step's values are a lone adatom's. Other atoms first have to leave theirs.", "simulation": "Our own mean-field rate equations, with 15 sites a nm² and nothing fitted to measurements, ran from the clean face for up to 100 cycles. Residues can go on building up for thousands, so even a growth that isn't marked as still changing may later fall, or stop. By-products never return, one with a metal, Si or B but no C or H leaves no faster than its vapour pressure in that functional allows (where it isn't also a reactant, and the calculated solids and 100 Pa of O2 can make it up; RPBE's is often many powers of ten above the others', and can give false etching), and the face keeps its structure. In a cycle, residues stay on top and block the face, and a solid that their chemical potentials favour is only noted. The precursor was also run by itself, on the steps that all its cycles on this face share, and once more with its metal's carbides, nitrides, oxides and phosphides free to grow and one atomic layer of the film within reach. Any carbon of its own can also become graphite, with no barrier, in a third such run, and in no other. In those three its own O, and its N except on a nitride, are crowded as its other fragments are. No other solid has a surface of its own, so the model can miss the growth of an oxide that ends a real window. The cycles ended sooner only where they repeated exactly, or were very slow to integrate. Any others are marked as still changing if their deposit varied by over 5% plus 0.005 atoms a nm² in the last 30, unless they swing. A swing's mean can depend on the time steps. The metal and each calculated compound of the film's two elements can grow, with no barrier to nucleation or to mixing, though a bare metal atom reaches a compound only through its pure solid, and one atomic layer of the earlier film can react in each cycle, or in the whole of a reactant's run by itself. Many windows rest on that depth. Bare foreign adatoms that are under 1e-20 a site name no solid, unless the face also holds islands of them, or bare carbon chains.", "crowding": "A fragment's binding weakens as in DFT's layers of it, or of one with the same two or more atoms other than H, and steeply beyond the densest, which a small cell can make too sharp for a large ligand. Any other, and NH3, is raised by the layer's spreading pressure times its van der Waals footprint, and if it's volatile by at most its binding. Any attraction in DFT's layers is left out, unless single atoms gather into islands. A gas with a calculated vapour pressure counts as volatile above 1e-4 Pa, a sharp switch that can itself start or stop the growth. Only this cycle's own layers lend their curves, so another cycle on this face may crowd the same fragment differently. A molecule that may lie on top of the layer takes almost no room, so one that evaporates slowly can pile up past a layer. A metal complex's saddle is raised as its reactants are, and any other by the mean of its two sides. There are no hydrogen bonds between unlike species, so NH3 and H2O are hindered too much. In 5678 of our rev-vdW-DF2 calculations of a fragment or a saddle in a layer of another, made after this rule was chosen, the mean rise was 0.52 eV, and 0.80 eV by this rule, whose mean error was 0.50 eV (77% of the rises' mean size). 40% of those layers were of O, CO, Cl or F, and 75% on pure metals. A full layer can jam, since a step's products need their whole size in it, which can give a false lack of growth. Growth can be very sensitive to those sizes: making one residue 7% smaller cut one cycle's a hundredfold, and giving fragments that differ only in H their own sizes, in place of one, moved some onsets by over 200 K, in several functionals alike. The model also assumes that H crowds only H, that bare metal atoms crowd only each other, that a co-reactant's own O, N, halogen, Si, B, Al or Zn species crowd only each other (but for O beside a halide or oxide precursor), and that all the rest crowd each other. In DFT's layers those groups do crowd each other. The assumption stands in for a real layer's defects and for reactions on top of it, so the groups' amounts can add up to more than a real face holds. One further run has a single group. Where a layer was calculated in two cells, and its lone fragment binds more strongly in the wider one than in the narrower, that gain is left out, as is any smaller repulsion."}, "checks_against_measurements": ["This model missed our pass mark against published processes (70% of each outcome right, and temperatures within 50 K, better than guessing their median and 75% in order). So did an earlier version, whose cases guided its changes. It ran at its own doses, on flat faces, and is fitted to no case, but wasn't built blind to any. Growth counted, self-limited or not, at any temperature that the paper tried, unless one foreign solid stayed favoured. The figures are rev-vdW-DF2's. Its new cases are too few for a pass. Of 6 processes that grew the metal, it grew it in 3, but all of those are just old cases with one more dose. In 6 that grew an oxide or a nitride, it grew no metal, but nothing else either. For 7 precursors, its temperatures of decomposition were a mean 219 K from the published ones (42% of the absolute temperature; +162 K with its sign), or 120 K (23%; +40 K) if their carbon can become graphite, against 85 K for guessing their median. Many of the published ones are only upper bounds, and one is disputed. On the old cases, which are no test of the changes, it grew the metal in 19 of the 24 that did (RPBE in 4, and rev-vdW-DF2 in 2 if every adsorbate crowds every other), and wrongly in 3 of the 11 that didn't. It was off by 78 K (16%; +58 K) in 18 lowest reported temperatures of growth, against 47 K for guessing, and by 267 K (50%; +255 K) in 8 of decomposition, or 126 K (24%; +37 K) with graphite, against 86 K. Temperatures outside 50 to 650 °C count as those ends, and without graphite 9 of the 15 precursors didn't decompose below 650 °C. Most of the processes that grew the metal burn the ligands of Ru, Rh or Ir, and none confirms the model's growth from a chloride, or of a silicide or an aluminide.", "Against the tabulated enthalpies of 26 whole reactions of 12 precursors (halides, carbonyls and RuO₄), for each molecule of precursor, the mean absolute error was 1.57 eV (47% of the mean size) in rev-vdW-DF2, 1.59 (47%) in r²SCAN+rVV10, 1.94 (57%) in optB88-vdW and 1.76 (52%) in RPBE. Every one was too far uphill in every method, so the methods' spread doesn't show this error. VASP repeated three of them in all but RPBE, and was a further 0.05 to 0.36 eV uphill (2% to 13% of the error). In rev-vdW-DF2, 93 differences between them of over 0.3 eV (5.1 on average) were 15% off, and 95% had the right sign. So rev-vdW-DF2 missed our pass mark (0.5 eV and 15%). For 3 that burn two precursors' ligands, the mean absolute error was 5.53 eV (8.9% of the mean size) in rev-vdW-DF2, 4.46 (7.1%) in r²SCAN+rVV10, 5.67 (9.1%) in optB88-vdW and 4.88 (7.8%) in RPBE. So rev-vdW-DF2 missed our pass mark (the same).", "Against 15 barriers of small molecules on Ru, Rh, Ir and NiAl, derived from measurements (three are those of functionals that match molecular beams, one of them RPBE), the mean absolute error was 0.41 eV (46% of the mean size) in rev-vdW-DF2, 0.50 (55%) in r²SCAN+rVV10, 0.35 (39%) in optB88-vdW and 0.16 (18%) in RPBE. On average rev-vdW-DF2 put the 7 from the gas 0.56 eV (77%) too low, the 5 splittings on the surface 0.29 eV (31%) too low and the 3 recombinations 0.28 eV (22%) too high. In rev-vdW-DF2, 29 differences between them of over 0.2 eV (0.87 on average) were 58% off, and 86% had the right sign. So rev-vdW-DF2 missed our pass mark (0.2 eV and 25%, with differences under 50% off and 85% right in sign). RPBE met it. Trends between faces are barely tested. No measured case had a halogen, a precursor or a large ligand, or was on Mo or a silicide.", "Against 9 binding energies of H, O and small molecules on Ru, Rh and Ir, derived from measurements, the mean absolute error was 0.33 eV (29% of the mean size) in rev-vdW-DF2, 0.49 (43%) in r²SCAN+rVV10, 0.33 (29%) in optB88-vdW and 0.29 (25%) in RPBE. In rev-vdW-DF2, all of them were too strong. RPBE's error is mostly that of NH₃ and two alkanes, which it binds too weakly or not at all. In rev-vdW-DF2, 7 differences between them of over 0.2 eV (0.61 on average) were 25% off, and 100% had the right sign. So rev-vdW-DF2 missed our pass mark (0.2 eV and 25%, with differences under 50% off and 85% right in sign). Trends between faces are barely tested. No measured case had a halogen, a precursor or a large ligand, or was on Mo or a compound."], "this_network": {"fragments": 96, "steps": {"with a saddle": 115, "with no saddle on their lowest proposed path": 2, "with an estimated top": 5}, "layers": 11}, "how_steps_are_given": "Each functional's list is the reaction energy and the barrier (electronic, in eV), and log10 of the rate constant per second at 200, 300 and 400 °C. All are for the bare face, and count from reactants that lie apart, so crowding changes them. A rate is the constant times each reactant's coverage, and a landing's is for one site at its dose's pressure. The bonds and the prefactor are rev-vdW-DF2's, and the prefactor goes with the electronic barrier at 300 °C. The lists of fastest steps rank only scissions, chosen transfers and desorption, and not additions or most other reverse steps, which may be faster.", "cycle": {"simulation": "rev-vdW-DF2's at 500 °C", "outcome": "self-limited growth, off the film's composition, with solid Al4C3 favoured", "its last cycle's balance for each Ir atom, to two figures, without traces but with side reactions, which an endless supply of gas can make huge": "Ir(EtCp)(cod)(g) + 71 Al(CH3)3(g) → 0.47 Ir2Al9(s) + 0.054 IrAl3(s) + 67 Al(s) + 0.5 cyclo[C(CHCH3)CHCHCHCH](g) + 2.3 cyclo[C(CCH2)CHCHCHCH](g) + 38 C2H4(g) + 46 C2H2(g) + 120 H2(g) + 4.7 CH3(g) + 36 CH4(g)", "route": "One closed route along that cycle's net flows, for one unit of Ir2Al9. Others run beside it, so its net reaction needn't be the balance. On balance this route takes up no H2.", "net": {"reaction": "2 Ir(EtCp)(cod)(g) + 9 Al(CH3)3(g) → Ir2Al9(s) + 57/2 C2H4(g) + 9/2 H2(g)", "electronic energy, and free energy at 200, 300 and 400 °C with each gas at 1 bar, in eV": {"rev-vdW-DF2": [12.51, -2.59, -5.43, -8.22], "r²SCAN+rVV10": [14.54, -0.56, -3.4, -6.2], "optB88-vdW": [12.73, -2.37, -5.21, -8.0], "RPBE": [9.2, -5.9, -8.74, -11.54]}, "agreement": "The functionals agree on the sign at 300 °C, where they differ by up to 5.34 eV, or 94% of its mean size.", "by_other_methods": {"about": "Enthalpy at 298 K, partly from measurement. The gases and the solid's free atoms are in each method, in Gaussians, with rev-vdW-DF2's vibrations. The atoms condense by their elements' measured enthalpies of sublimation (CRC Handbook, 2000), and a compound forms from its elements in rev-vdW-DF2. It has no spin–orbit coupling, whose lowering of a heavy atom would put deposition further downhill. No rate or simulation uses it. Against the tabulated enthalpies of 12 reductions of gaseous halides and oxides by H₂, the mean absolute error was 0.46 eV (20% of the mean size) in ωB97M-V, 0.55 (23%) in ωB97M(2) and 0.35 (15%) in CCSD(T). So ωB97M-V missed our pass mark (0.5 eV and 15%). On the 26 reactions by which the slabs' methods were checked, the mean absolute error was 0.72 eV (21% of the mean size) in ωB97M-V, 0.85 (25%) in ωB97M(2) and 0.32 (9.4%) in CCSD(T). On the 3 that burn ligands, the mean absolute error was 1.68 eV (2.7% of the mean size) in ωB97M-V, 1.68 (2.7%) in ωB97M(2) and 0.32 (2.1%) in CCSD(T) (on the 1 that gave a value). No scored case had Rh or Ir.", "enthalpy_at_25_°C_eV": {"CCSD(T)": 12.11, "ωB97M-V": 13.7, "ωB97M(2)": 15.2}}}, "doses": [{"dose": "Ir(EtCp)(cod)", "sum": "2 Ir(EtCp)(cod)(g) + 9 Al* + 2 C2* → Ir2Al9(s) + 2 CCCHCHCC* + 2 CCCHCCC* + 2 CCHCHCC* + 16 H2(g)", "steps": [{"step": "Ir(EtCp)(cod)(g) → Ir(EtCp)(cod)*", "times": "2", "rev-vdW-DF2": [-0.97, 0.0, 3.6, 3.6, 3.5], "r²SCAN+rVV10": [-1.15, 0.0, 3.6, 3.6, 3.5], "optB88-vdW": [-1.14, 0.0, 3.6, 3.6, 3.5], "RPBE": [0.47, 0.47, -6.7, -5.7, -4.9]}, {"step": "Ir(EtCp)(cod)* → Ir(cyclo[CH2CH2CHCHCH2CHCHCH])(EtCp)* + H*", "times": "2", "rev-vdW-DF2": [-1.5, 0.48, 8.6, 9.3, 9.9], "r²SCAN+rVV10": [-1.84, 0.39, 9.5, 10.1, 10.6], "optB88-vdW": [-1.13, 0.6, 7.4, 8.4, 9.1], "RPBE": [0.05, 0.61, 7.3, 8.3, 9.0], "bonds_at_the_saddle": "C–H 1.64 Å", "log10_prefactor": 13.6}, {"step": "Ir(cyclo[CH2CH2CHCHCH2CHCHCH])(EtCp)* → Ir(EtCp)* + cyclo[CH2CH2CHCHCH2CHCHCH]*", "times": "2", "rev-vdW-DF2": [-0.29, 0.83, 3.6, 5.3, 6.5], "r²SCAN+rVV10": [-0.41, 0.85, 3.4, 5.1, 6.3], "optB88-vdW": [-0.37, 0.75, 4.5, 6.0, 7.1], "RPBE": [-0.82, 0.41, 8.0, 8.9, 9.6], "bonds_at_the_saddle": "Ir–C 2.55 Å", "log10_prefactor": 12.6}, {"step": "cyclo[CH2CH2CHCHCH2CHCHCH]* → cyclo[CCH2CH2CHCHCHCH2CH]* + H*", "times": "2", "rev-vdW-DF2": [-0.26, 0.43, 10.0, 10.5, 10.9], "r²SCAN+rVV10": [-0.32, 0.38, 10.5, 10.9, 11.2], "optB88-vdW": [-0.14, 0.59, 8.4, 9.2, 9.7], "RPBE": [-0.17, 0.54, 8.9, 9.6, 10.1], "bonds_at_the_saddle": "C–H 1.52 Å", "log10_prefactor": 14.3}, {"step": "cyclo[CCH2CH2CHCHCHCH2CH]* → cyclo[CCCH2CH2CHCHCHCH2]* + H*", "times": "2", "rev-vdW-DF2": [-0.64, 0.03, 13.0, 13.1, 13.1], "r²SCAN+rVV10": [-0.65, 0.01, 13.0, 13.1, 13.1], "optB88-vdW": [-0.65, 0.05, 13.0, 13.1, 13.1], "RPBE": [-0.62, 0.04, 13.0, 13.1, 13.1], "bonds_at_the_saddle": "C–H 1.42 Å", "log10_prefactor": 13.3}, {"step": "cyclo[CCCH2CH2CHCHCHCH2]* → cyclo[CCCH2CHCHCHCHCH2]* + H*", "times": "2", "rev-vdW-DF2": [-0.54, 0.82, 6.0, 7.3, 8.2], "r²SCAN+rVV10": [-0.68, 0.82, 6.0, 7.3, 8.2], "optB88-vdW": [-0.45, 0.78, 6.4, 7.6, 8.5], "RPBE": [-0.44, 0.81, 6.1, 7.4, 8.3], "bonds_at_the_saddle": "C–H 1.52 Å", "log10_prefactor": 14.5}, {"step": "Ir(EtCp)* → Ir(cyclo[C(CHCH3)CHCHCHCH])* + H*", "times": "2", "rev-vdW-DF2": [-0.14, 0.61, 7.7, 8.5, 9.1], "r²SCAN+rVV10": [-0.3, 0.63, 7.5, 8.3, 9.0], "optB88-vdW": [0.12, 0.65, 7.3, 8.2, 8.8], "RPBE": [0.34, 0.8, 5.6, 6.8, 7.7], "bonds_at_the_saddle": "C–H 1.67 Å", "log10_prefactor": 13.9}, {"step": "cyclo[CCCH2CHCHCHCHCH2]* → cyclo[CCCH2CHCHCHCHCH]* + H*", "times": "2", "rev-vdW-DF2": [0.22, 1.67, -2.7, 0.1, 2.2], "r²SCAN+rVV10": [0.28, 1.73, -3.4, -0.4, 1.7], "optB88-vdW": [0.18, 1.68, -2.9, 0.0, 2.1], "RPBE": [0.2, 1.72, -3.2, -0.3, 1.8], "bonds_at_the_saddle": "C–H 1.53 Å", "log10_prefactor": 14.8}, {"step": "Ir(cyclo[C(CHCH3)CHCHCHCH])* → Ir* + cyclo[C(CHCH3)CHCHCHCH]*", "times": "2", "rev-vdW-DF2": [0.77, 1.45, -1.6, 1.0, 2.9], "r²SCAN+rVV10": [0.91, 1.61, -3.3, -0.4, 1.7], "optB88-vdW": [0.64, 1.29, 0.1, 2.4, 4.1], "RPBE": [0.82, 1.75, -4.7, -1.5, 0.7], "bonds_at_the_saddle": "Ir–C 3.49 Å", "log10_prefactor": 13.8}, {"step": "cyclo[CCCH2CHCHCHCHCH]* → cyclo[CCCH2CHCHCCHCH]* + H*", "times": "2", "rev-vdW-DF2": [0.26, 1.39, 0.4, 2.7, 4.3], "r²SCAN+rVV10": [0.18, 1.37, 0.6, 2.8, 4.4], "optB88-vdW": [0.34, 1.51, -0.9, 1.6, 3.4], "RPBE": [0.29, 1.46, -0.4, 2.0, 3.8], "bonds_at_the_saddle": "C–H 1.70 Å", "log10_prefactor": 14.9}, {"step": "cyclo[CCCH2CHCHCCHCH]* → cyclo[CCCH2CHCCCHCH]* + H*", "times": "2", "rev-vdW-DF2": [-0.27, 1.09, 3.1, 5.0, 6.3], "r²SCAN+rVV10": [-0.42, 1.11, 2.8, 4.7, 6.1], "optB88-vdW": [-0.2, 1.12, 2.8, 4.7, 6.1], "RPBE": [-0.13, 1.12, 2.8, 4.7, 6.0], "bonds_at_the_saddle": "C–H 1.59 Å", "log10_prefactor": 14.5}, {"step": "cyclo[CCCH2CHCCCHCH]* → cyclo[CCCHCHCCCHCH]* + H*", "times": "2", "rev-vdW-DF2": [-0.07, 1.14, 2.5, 4.4, 5.7], "r²SCAN+rVV10": [-0.15, 1.09, 3.1, 4.9, 6.1], "optB88-vdW": [0.02, 1.25, 1.3, 3.4, 4.9], "RPBE": [-0.04, 1.18, 2.0, 4.0, 5.4], "bonds_at_the_saddle": "C–H 1.50 Å", "log10_prefactor": 14.4}, {"step": "cyclo[C(CHCH3)CHCHCHCH]* → cyclo[C(CHCH2)CHCHCHCH]* + H*", "times": "2", "rev-vdW-DF2": [-0.41, 0.58, 7.1, 7.9, 8.6], "r²SCAN+rVV10": [-0.53, 0.47, 8.2, 8.9, 9.4], "optB88-vdW": [-0.31, 0.71, 5.7, 6.8, 7.6], "RPBE": [-0.15, 0.81, 4.6, 5.9, 6.8], "bonds_at_the_saddle": "C–H 1.47 Å", "log10_prefactor": 13.0}, {"step": "cyclo[C(CHCH2)CHCHCHCH]* → cyclo[C(CCH2)CHCHCHCH]* + H*", "times": "2", "rev-vdW-DF2": [0.42, 1.03, 3.7, 5.4, 6.5], "r²SCAN+rVV10": [0.39, 1.03, 3.7, 5.4, 6.6], "optB88-vdW": [0.51, 1.15, 2.4, 4.3, 5.7], "RPBE": [0.5, 1.13, 2.6, 4.5, 5.8], "bonds_at_the_saddle": "C–H 1.63 Å", "log10_prefactor": 14.4}, {"step": "cyclo[CCCHCHCCCHCH]* → CHCHCCCHCHCC*", "times": "2", "rev-vdW-DF2": [0.17, 1.91, -6.1, -2.6, -0.1], "r²SCAN+rVV10": [0.12, 2.1, -8.2, -4.3, -1.6], "optB88-vdW": [0.05, 1.81, -5.1, -1.8, 0.6], "RPBE": [-0.01, 1.79, -4.9, -1.6, 0.7], "bonds_at_the_saddle": "C–C 1.98 Å", "log10_prefactor": 14.2}, {"step": "cyclo[C(CCH2)CHCHCHCH]* → cyclo[C(CCH)CHCHCHCH]* + H*", "times": "2", "rev-vdW-DF2": [-0.01, 0.7, 6.8, 7.9, 8.7], "r²SCAN+rVV10": [-0.05, 0.69, 6.9, 7.9, 8.7], "optB88-vdW": [-0.07, 0.73, 6.5, 7.6, 8.4], "RPBE": [-0.13, 0.79, 5.9, 7.1, 8.0], "bonds_at_the_saddle": "C–H 1.54 Å", "log10_prefactor": 14.1}, {"step": "cyclo[C(CCH)CHCHCHCH]* → cyclo[C(CCH)CCHCHCH]* + H*", "times": "2", "rev-vdW-DF2": [-0.1, 0.55, 8.5, 9.3, 9.9], "r²SCAN+rVV10": [-0.16, 0.51, 8.9, 9.7, 10.2], "optB88-vdW": [-0.07, 0.62, 7.8, 8.7, 9.4], "RPBE": [-0.16, 0.5, 9.1, 9.8, 10.3], "bonds_at_the_saddle": "C–H 1.53 Å", "log10_prefactor": 14.1}, {"step": "CHCHCCCHCHCC* → CCCHCHCC* + C2H2*", "times": "2", "rev-vdW-DF2": [0.04, 1.46, -1.7, 0.9, 2.8], "r²SCAN+rVV10": [-0.19, 1.46, -1.8, 0.9, 2.7], "optB88-vdW": [0.12, 1.53, -2.5, 0.3, 2.2], "RPBE": [0.05, 1.46, -1.7, 0.9, 2.7], "bonds_at_the_saddle": "C–C 2.12 Å", "log10_prefactor": 13.7}, {"step": "cyclo[C(CCH)CCHCHCH]* → cyclo[C(CC)CCHCHCH]* + H*", "times": "2", "rev-vdW-DF2": [0.35, 1.35, 0.2, 2.5, 4.2], "r²SCAN+rVV10": [0.3, 1.37, 0.1, 2.4, 4.1], "optB88-vdW": [0.39, 1.43, -0.6, 1.9, 3.6], "RPBE": [0.51, 1.53, -1.6, 1.0, 2.9], "bonds_at_the_saddle": "C–H 1.43 Å", "log10_prefactor": 14.4}, {"step": "cyclo[C(CC)CCHCHCH]* → cyclo[CCCHCHCH]* + C2*", "times": "2", "rev-vdW-DF2": [0.31, 1.66, -4.0, -1.0, 1.1], "r²SCAN+rVV10": [0.23, 1.75, -5.0, -1.8, 0.5], "optB88-vdW": [0.22, 1.62, -3.6, -0.7, 1.4], "RPBE": [0.25, 1.66, -4.0, -1.0, 1.1], "bonds_at_the_saddle": "C–C 1.95 Å", "log10_prefactor": 13.6}, {"step": "cyclo[CCCHCHCH]* → CCHCHCHC*", "times": "2", "rev-vdW-DF2": [-0.34, 0.81, 4.7, 6.2, 7.2], "r²SCAN+rVV10": [-0.4, 0.86, 4.3, 5.8, 6.9], "optB88-vdW": [-0.27, 0.81, 4.8, 6.2, 7.2], "RPBE": [-0.35, 0.87, 4.1, 5.7, 6.8], "bonds_at_the_saddle": "C–C 2.25 Å", "log10_prefactor": 13.3}, {"step": "CCHCHCHC* → CCHCHCC* + H*", "times": "2", "rev-vdW-DF2": [0.66, 1.93, -6.2, -2.8, -0.4], "r²SCAN+rVV10": [0.67, 1.96, -6.4, -3.0, -0.6], "optB88-vdW": [0.66, 1.97, -6.6, -3.2, -0.7], "RPBE": [0.85, 2.13, -8.3, -4.5, -1.9], "bonds_at_the_saddle": "C–H 1.36 Å", "log10_prefactor": 14.2}, {"step": "C2H2* → CHC* + H*", "times": "2", "rev-vdW-DF2": [0.52, 1.67, -2.4, 0.5, 2.6], "r²SCAN+rVV10": [0.47, 1.72, -2.9, 0.1, 2.2], "optB88-vdW": [0.55, 1.74, -3.1, -0.1, 2.0], "RPBE": [0.57, 1.69, -2.6, 0.3, 2.4], "bonds_at_the_saddle": "C–H 1.43 Å", "log10_prefactor": 15.2}, {"step": "CHC* + C2* → CCHCC*", "times": "2", "rev-vdW-DF2": [0.16, 1.29, -0.5, 1.8, 3.5], "r²SCAN+rVV10": [0.38, 1.48, -2.5, 0.2, 2.1], "optB88-vdW": [0.18, 1.31, -0.7, 1.7, 3.4], "RPBE": [0.03, 1.27, -0.3, 2.1, 3.7], "bonds_at_the_saddle": "C–C 2.02 Å", "log10_prefactor": 13.2}, {"step": "CCHCC* + C2* → CCCHCCC*", "times": "2", "rev-vdW-DF2": [-0.08, 1.36, -1.4, 1.2, 2.9], "r²SCAN+rVV10": [0.07, 1.49, -2.8, 0.0, 1.9], "optB88-vdW": [-0.15, 1.33, -1.1, 1.4, 3.1], "RPBE": [-0.25, 1.35, -1.2, 1.2, 3.0], "bonds_at_the_saddle": "C–C 2.06 Å", "log10_prefactor": 13.1}, {"step": "2 H* → H2*, with no saddle by assumption", "times": "16", "note": "Many starts of H2* fell apart as they relaxed on the learned potential PET-MAD, so the simulation lets it split and rejoin with no saddle, beside any path that has one. DFT didn't test that.", "reaction_energy_eV": {"rev-vdW-DF2": 1.2, "r²SCAN+rVV10": 1.43, "optB88-vdW": 1.09, "RPBE": 1.04}}, {"step": "H2* → H2(g)", "times": "16", "rev-vdW-DF2": [0.04, 0.04, 11.7, 11.6, 11.5], "r²SCAN+rVV10": [0.04, 0.04, 11.7, 11.6, 11.5], "optB88-vdW": [0.06, 0.06, 11.5, 11.5, 11.4], "RPBE": [-0.01, 0.0, 12.2, 12.0, 11.9], "log10_prefactor": 11.9}, {"step": "Ir* → Ir(s)", "times": "2", "reaction_energy_eV": {"rev-vdW-DF2": -1.71, "r²SCAN+rVV10": -1.82, "optB88-vdW": -1.55, "RPBE": -1.53}}, {"step": "2/9 Ir(s) + Al* → 1/9 Ir2Al9(s)", "times": "9", "reaction_energy_eV": {"rev-vdW-DF2": 0.24, "r²SCAN+rVV10": 0.26, "optB88-vdW": 0.23, "RPBE": 0.05}}]}, {"dose": "Al(CH3)3", "sum": "9 Al(CH3)3(g) → 9 Al* + 27/5 CCHCHCC* + 351/10 H2(g)", "steps": [{"step": "Al(CH3)3(g) → Al(CH3)3*", "times": "9", "rev-vdW-DF2": [-1.81, 0.0, 5.0, 4.9, 4.9], "r²SCAN+rVV10": [-2.07, 0.0, 5.0, 4.9, 4.9], "optB88-vdW": [-1.77, 0.0, 5.0, 4.9, 4.9], "RPBE": [-0.77, 0.0, 5.0, 4.9, 4.9]}, {"step": "Al(CH3)3* → Al(CH3)2* + CH3*", "times": "9", "note": "Its lowest proposed path had no saddle. Any further barrier is the height of a pose on that path over the lowest one.", "rev-vdW-DF2": [-0.26, 0.0, 13.0, 13.1, 13.1], "r²SCAN+rVV10": [-0.34, 0.0, 13.0, 13.1, 13.1], "optB88-vdW": [-0.17, 0.0, 13.0, 13.1, 13.1], "RPBE": [-0.28, 0.0, 13.0, 13.1, 13.1], "log10_prefactor": 13.1}, {"step": "Al(CH3)2* → Al(CH3)* + CH3*", "times": "9", "rev-vdW-DF2": [-0.39, 0.22, 11.0, 11.3, 11.6], "r²SCAN+rVV10": [-0.37, 0.15, 11.7, 11.9, 12.1], "optB88-vdW": [-0.41, 0.28, 10.4, 10.8, 11.1], "RPBE": [-0.46, 0.29, 10.2, 10.7, 11.0], "bonds_at_the_saddle": "Al–C 3.54 Å", "log10_prefactor": 13.2}, {"step": "Al(CH3)* → Al* + CH3*", "times": "9", "rev-vdW-DF2": [0.83, 1.61, -4.8, -1.8, 0.3], "r²SCAN+rVV10": [0.93, 1.88, -7.7, -4.2, -1.7], "optB88-vdW": [0.87, 1.64, -5.1, -2.0, 0.1], "RPBE": [1.12, 1.93, -8.1, -4.6, -2.1], "bonds_at_the_saddle": "Al–C 2.67 Å", "log10_prefactor": 12.4}, {"step": "CH3* → CH2* + H*", "times": "27", "rev-vdW-DF2": [-0.05, 0.48, 8.1, 8.8, 9.3], "r²SCAN+rVV10": [-0.17, 0.39, 9.1, 9.6, 10.0], "optB88-vdW": [0.07, 0.62, 6.6, 7.6, 8.2], "RPBE": [0.08, 0.59, 7.0, 7.8, 8.5], "bonds_at_the_saddle": "C–H 1.55 Å", "log10_prefactor": 13.0}, {"step": "CH2* → CH* + H*", "times": "27", "rev-vdW-DF2": [-0.15, 0.59, 7.9, 8.8, 9.5], "r²SCAN+rVV10": [-0.21, 0.63, 7.5, 8.5, 9.2], "optB88-vdW": [-0.09, 0.59, 7.9, 8.8, 9.5], "RPBE": [-0.16, 0.7, 6.7, 7.9, 8.7], "bonds_at_the_saddle": "C–H 1.48 Å", "log10_prefactor": 14.0}, {"step": "CH* → C* + H*", "times": "27/5", "rev-vdW-DF2": [0.35, 1.32, -0.3, 2.0, 3.7], "r²SCAN+rVV10": [0.32, 1.48, -1.9, 0.6, 2.5], "optB88-vdW": [0.33, 1.23, 0.7, 2.8, 4.3], "RPBE": [0.6, 1.56, -2.7, 0.0, 1.9], "bonds_at_the_saddle": "C–H 1.58 Å", "log10_prefactor": 13.7}, {"step": "2 CH* → C2H2*", "times": "54/5", "rev-vdW-DF2": [-1.17, 0.81, 3.3, 4.8, 5.9], "r²SCAN+rVV10": [-1.2, 0.86, 2.7, 4.4, 5.5], "optB88-vdW": [-1.25, 0.73, 4.1, 5.5, 6.5], "RPBE": [-1.05, 0.98, 1.5, 3.4, 4.7], "bonds_at_the_saddle": "C–C 2.18 Å", "log10_prefactor": 12.0}, {"step": "C2H2* → CHC* + H*", "times": "27/5", "values": "as above"}, {"step": "CHC* → C2* + H*", "times": "27/5", "rev-vdW-DF2": [0.0, 1.06, 3.1, 4.9, 6.2], "r²SCAN+rVV10": [-0.06, 1.07, 3.0, 4.8, 6.1], "optB88-vdW": [0.0, 1.09, 2.7, 4.6, 5.9], "RPBE": [0.08, 1.14, 2.3, 4.2, 5.6], "bonds_at_the_saddle": "C–H 1.48 Å", "log10_prefactor": 14.2}, {"step": "C2H2* + C2* → CHCHCC*", "times": "27/5", "rev-vdW-DF2": [0.18, 1.54, -3.0, -0.2, 1.8], "r²SCAN+rVV10": [0.38, 1.78, -5.6, -2.3, 0.0], "optB88-vdW": [0.17, 1.56, -3.2, -0.4, 1.7], "RPBE": [0.06, 1.48, -2.4, 0.3, 2.2], "bonds_at_the_saddle": "C–C 1.97 Å", "log10_prefactor": 13.3}, {"step": "CHCHCC* + C* → CCHCHCC*", "times": "27/5", "rev-vdW-DF2": [-0.93, 0.93, 3.1, 4.8, 6.0], "r²SCAN+rVV10": [-0.74, 1.08, 1.5, 3.5, 4.9], "optB88-vdW": [-0.98, 0.87, 3.8, 5.4, 6.5], "RPBE": [-1.12, 0.68, 5.7, 7.0, 7.9], "bonds_at_the_saddle": "C–C 2.19 Å", "log10_prefactor": 13.0}, {"step": "2 H* → H2*, with no saddle by assumption", "times": "351/10", "values": "as above"}, {"step": "H2* → H2(g)", "times": "351/10", "values": "as above"}]}, {"dose": "H2", "sum": "2 CCCHCHCC* + 2 CCCHCCC* + 37/5 CCHCHCC* + 233/5 H2(g) → 57/2 C2H4(g) + 2 C2*", "steps": [{"step": "CCCHCHCC* → CCCHCCC* + H*", "times": "2", "rev-vdW-DF2": [0.93, 2.06, -6.4, -2.8, -0.3], "r²SCAN+rVV10": [1.01, 2.16, -7.5, -3.7, -1.0], "optB88-vdW": [0.92, 2.07, -6.5, -2.9, -0.3], "RPBE": [0.93, 2.2, -7.9, -4.1, -1.3], "bonds_at_the_saddle": "C–H 1.51 Å", "log10_prefactor": 15.3}, {"step": "CCCHCCC* → CCHCC* + C2*", "times": "4", "rev-vdW-DF2": [0.08, 1.44, -2.1, 0.5, 2.3], "r²SCAN+rVV10": [-0.07, 1.42, -1.9, 0.7, 2.5], "optB88-vdW": [0.15, 1.49, -2.6, 0.1, 2.0], "RPBE": [0.25, 1.6, -3.8, -0.9, 1.1], "bonds_at_the_saddle": "C–C 2.06 Å", "log10_prefactor": 13.2}, {"step": "CCHCHCC* → CHCHCC* + C*", "times": "37/5", "rev-vdW-DF2": [0.93, 1.87, -6.1, -2.7, -0.3], "r²SCAN+rVV10": [0.74, 1.82, -5.7, -2.4, 0.0], "optB88-vdW": [0.98, 1.85, -5.9, -2.6, -0.2], "RPBE": [1.12, 1.8, -5.4, -2.2, 0.1], "bonds_at_the_saddle": "C–C 2.19 Å", "log10_prefactor": 13.7}, {"step": "CHCHCC* → C2H2* + C2*", "times": "37/5", "rev-vdW-DF2": [-0.18, 1.35, -1.0, 1.4, 3.1], "r²SCAN+rVV10": [-0.38, 1.4, -1.5, 1.0, 2.7], "optB88-vdW": [-0.17, 1.39, -1.4, 1.0, 2.8], "RPBE": [-0.06, 1.42, -1.8, 0.8, 2.6], "bonds_at_the_saddle": "C–C 1.97 Å", "log10_prefactor": 13.3}, {"step": "CCHCC* → CHC* + C2*", "times": "4", "rev-vdW-DF2": [-0.16, 1.13, 0.9, 3.0, 4.4], "r²SCAN+rVV10": [-0.38, 1.1, 1.3, 3.3, 4.6], "optB88-vdW": [-0.18, 1.13, 1.0, 3.0, 4.5], "RPBE": [-0.03, 1.24, -0.2, 2.0, 3.6], "bonds_at_the_saddle": "C–C 2.02 Å", "log10_prefactor": 12.9}, {"step": "H2(g) → H2*", "times": "233/5", "rev-vdW-DF2": [-0.04, 0.0, 5.8, 5.7, 5.7], "r²SCAN+rVV10": [-0.04, 0.0, 5.8, 5.7, 5.7], "optB88-vdW": [-0.06, 0.0, 5.8, 5.7, 5.7], "RPBE": [0.01, 0.01, 5.8, 5.7, 5.7]}, {"step": "H2* → 2 H*, with no saddle by assumption", "times": "233/5", "note": "Many starts of H2* fell apart as they relaxed on the learned potential PET-MAD, so the simulation lets it split and rejoin with no saddle, beside any path that has one. DFT didn't test that.", "reaction_energy_eV": {"rev-vdW-DF2": -1.2, "r²SCAN+rVV10": -1.43, "optB88-vdW": -1.09, "RPBE": -1.04}}, {"step": "C2H2* + H* → CH2CH*", "times": "37/5", "rev-vdW-DF2": [0.55, 1.07, 1.1, 3.1, 4.5], "r²SCAN+rVV10": [0.69, 1.19, -0.2, 2.1, 3.6], "optB88-vdW": [0.53, 1.08, 1.0, 3.0, 4.4], "RPBE": [0.45, 1.02, 1.6, 3.5, 4.9], "bonds_at_the_saddle": "C–H 1.42 Å", "log10_prefactor": 12.6}, {"step": "2 C* → C2*", "times": "37/10", "note": "Its top isn't a converged saddle, but is held where a learned potential's was.", "rev-vdW-DF2": [-1.36, 0.92, 3.3, 5.0, 6.2], "r²SCAN+rVV10": [-1.42, 1.14, 1.0, 3.1, 4.6], "optB88-vdW": [-1.36, 0.95, 3.1, 4.8, 6.1], "RPBE": [-1.6, 0.92, 3.4, 5.0, 6.2], "log10_prefactor": 13.2}, {"step": "C2* + H* → CHC*", "times": "171/10", "rev-vdW-DF2": [0.0, 1.05, 1.8, 3.7, 5.0], "r²SCAN+rVV10": [0.06, 1.13, 1.0, 3.0, 4.5], "optB88-vdW": [0.0, 1.1, 1.3, 3.3, 4.7], "RPBE": [-0.08, 1.05, 1.8, 3.7, 5.1], "bonds_at_the_saddle": "C–H 1.48 Å", "log10_prefactor": 13.0}, {"step": "CHC* + H* → CH2C*", "times": "211/10", "rev-vdW-DF2": [0.04, 1.1, 1.3, 3.3, 4.8], "r²SCAN+rVV10": [0.23, 1.21, 0.1, 2.4, 3.9], "optB88-vdW": [-0.04, 1.11, 1.2, 3.2, 4.7], "RPBE": [-0.1, 1.03, 2.0, 3.9, 5.3], "bonds_at_the_saddle": "C–H 1.39 Å", "log10_prefactor": 13.0}, {"step": "CH2C* + H* → CH2CH*", "times": "211/10", "rev-vdW-DF2": [0.0, 0.53, 6.5, 7.5, 8.2], "r²SCAN+rVV10": [-0.02, 0.53, 6.4, 7.4, 8.1], "optB88-vdW": [0.02, 0.54, 6.4, 7.4, 8.1], "RPBE": [-0.02, 0.65, 5.2, 6.4, 7.2], "bonds_at_the_saddle": "C–H 1.51 Å", "log10_prefactor": 12.1}, {"step": "CH2CH* + H* → C2H4*", "times": "57/2", "rev-vdW-DF2": [-0.05, 0.63, 5.7, 6.9, 7.7], "r²SCAN+rVV10": [0.02, 0.66, 5.5, 6.7, 7.6], "optB88-vdW": [-0.14, 0.66, 5.4, 6.7, 7.5], "RPBE": [-0.14, 0.64, 5.7, 6.9, 7.7], "bonds_at_the_saddle": "C–H 1.52 Å", "log10_prefactor": 12.5}, {"step": "C2H4* → C2H4(g)", "times": "57/2", "rev-vdW-DF2": [1.34, 1.34, 3.1, 5.4, 7.0], "r²SCAN+rVV10": [1.57, 1.57, 0.6, 3.3, 5.2], "optB88-vdW": [1.24, 1.24, 4.1, 6.3, 7.7], "RPBE": [0.69, 0.69, 10.0, 11.1, 11.9], "log10_prefactor": 17.2}]}]}, "competing_reactions": {"fastest_steps_of_each_reactant_and_ligand": {"Ir(EtCp)(cod)*": [{"step": "Ir(EtCp)(cod)* → Ir(EtCp)(cod)(g)", "rev-vdW-DF2": [0.97, 0.97, 7.9, 9.6, 10.8], "r²SCAN+rVV10": [1.15, 1.15, 6.0, 8.0, 9.4], "optB88-vdW": [1.14, 1.14, 6.1, 8.2, 9.6], "RPBE": [-0.47, 0.0, 13.0, 13.1, 13.1], "log10_prefactor": 18.2}, {"step": "Ir(EtCp)(cod)* → Ir(cyclo[CH2CH2CHCHCH2CHCHCH])(EtCp)* + H*", "values": "as above"}, {"step": "Ir(EtCp)(cod)* → Ir(cyclo[C(CHCH3)CHCHCHCH])(cod)* + H*", "rev-vdW-DF2": [-1.44, 0.72, 5.7, 6.9, 7.8], "r²SCAN+rVV10": [-1.74, 0.6, 7.0, 8.0, 8.7], "optB88-vdW": [-1.17, 0.92, 3.5, 5.1, 6.2], "RPBE": [-0.08, 0.92, 3.6, 5.2, 6.3], "bonds_at_the_saddle": "C–H 1.51 Å", "log10_prefactor": 13.2}], "Al(CH3)3*": [{"step": "Al(CH3)3* → Al(CH3)2* + CH3*", "values": "as above"}, {"step": "Al(CH3)3* → Al(CH3)3(g)", "rev-vdW-DF2": [1.81, 1.81, -1.0, 2.1, 4.3], "r²SCAN+rVV10": [2.07, 2.07, -3.7, -0.1, 2.4], "optB88-vdW": [1.77, 1.77, -0.5, 2.5, 4.7], "RPBE": [0.77, 0.77, 10.0, 11.3, 12.1], "log10_prefactor": 18.1}], "H2*": [{"step": "H2* → 2 H*, with no saddle by assumption", "values": "as above"}, {"step": "H2* → H2(g)", "values": "as above"}, {"step": "H2* → 2 H*", "rev-vdW-DF2": [-1.2, 0.11, 10.2, 10.4, 10.5], "r²SCAN+rVV10": [-1.43, 0.03, 11.0, 11.0, 11.1], "optB88-vdW": [-1.09, 0.13, 10.0, 10.2, 10.3], "RPBE": [-1.04, 0.21, 9.1, 9.5, 9.8], "bonds_at_the_saddle": "H–H 0.77 Å", "log10_prefactor": 11.3}], "(EtCp)*": [{"step": "(EtCp)* → cyclo[C(CHCH3)CHCHCHCH]* + H*", "rev-vdW-DF2": [-0.41, 0.23, 11.5, 11.7, 11.9], "r²SCAN+rVV10": [-0.58, 0.16, 12.3, 12.4, 12.4], "optB88-vdW": [-0.3, 0.32, 10.6, 11.0, 11.2], "RPBE": [-0.27, 0.4, 9.8, 10.3, 10.6], "bonds_at_the_saddle": "C–H 1.45 Å", "log10_prefactor": 13.8}], "cod*": [{"step": "cod* → cyclo[CH2CH2CHCHCH2CHCHCH]* + H*", "rev-vdW-DF2": [-0.01, 0.8, 6.2, 7.4, 8.2], "r²SCAN+rVV10": [-0.1, 0.83, 6.0, 7.2, 8.1], "optB88-vdW": [0.05, 0.88, 5.4, 6.7, 7.7], "RPBE": [0.18, 0.93, 4.9, 6.3, 7.3], "bonds_at_the_saddle": "C–H 1.64 Å", "log10_prefactor": 14.4}, {"step": "cod* → cod(g)", "rev-vdW-DF2": [1.85, 1.85, -0.2, 3.1, 5.5], "r²SCAN+rVV10": [2.23, 2.23, -4.2, -0.2, 2.6], "optB88-vdW": [1.66, 1.66, 1.8, 4.8, 6.9], "RPBE": [0.12, 0.12, 13.0, 13.1, 13.1], "log10_prefactor": 19.4}], "CH3*": [{"step": "CH3* → CH2* + H*", "values": "as above"}, {"step": "CH3* → CH3(g)", "rev-vdW-DF2": [2.04, 2.04, -4.9, -1.3, 1.1], "r²SCAN+rVV10": [1.93, 1.93, -3.6, -0.3, 2.0], "optB88-vdW": [1.99, 1.99, -4.3, -0.9, 1.5], "RPBE": [1.58, 1.58, 0.1, 2.8, 4.6], "log10_prefactor": 16.6}]}, "the_precursor_alone": {"about": "One dose and purge of the precursor on the clean face at 400 °C, in rev-vdW-DF2's simulation.", "gases_given_off_less_taken_up_per_nm2": {"H2(g)": 7.4, "Ir(EtCp)(cod)(g)": -0.91}, "left_on_each_nm2": {"C2*": 1.3, "CCCHCHCC*": 0.59, "CCHCHCC*": 0.4, "CCHCHCCC*": 0.3, "cyclo[C(CC)CCHCHCH]*": 0.26, "CCHCHCHC*": 0.24}, "one_of_its_routes": "Ir(EtCp)(cod)(g) → Ir(s) + cyclo[C(CC)CCHCHCH]* + CCCHCHCC* + 8 H2(g) + C2*", "steps": [{"step": "Ir(EtCp)(cod)(g) → Ir(EtCp)(cod)*", "values": "as above"}, {"step": "Ir(EtCp)(cod)* → Ir(cyclo[CH2CH2CHCHCH2CHCHCH])(EtCp)* + H*", "values": "as above"}, {"step": "Ir(cyclo[CH2CH2CHCHCH2CHCHCH])(EtCp)* → Ir(EtCp)* + cyclo[CH2CH2CHCHCH2CHCHCH]*", "values": "as above"}, {"step": "cyclo[CH2CH2CHCHCH2CHCHCH]* → cyclo[CCH2CH2CHCHCHCH2CH]* + H*", "values": "as above"}, {"step": "cyclo[CCH2CH2CHCHCHCH2CH]* → cyclo[CCCH2CH2CHCHCHCH2]* + H*", "values": "as above"}, {"step": "cyclo[CCCH2CH2CHCHCHCH2]* → cyclo[CCCH2CHCHCHCHCH2]* + H*", "values": "as above"}, {"step": "Ir(EtCp)* → Ir(cyclo[C(CHCH3)CHCHCHCH])* + H*", "values": "as above"}, {"step": "cyclo[CCCH2CHCHCHCHCH2]* → cyclo[CCCH2CHCHCHCHCH]* + H*", "values": "as above"}, {"step": "Ir(cyclo[C(CHCH3)CHCHCHCH])* → Ir* + cyclo[C(CHCH3)CHCHCHCH]*", "values": "as above"}, {"step": "cyclo[CCCH2CHCHCHCHCH]* → cyclo[CCCH2CHCHCCHCH]* + H*", "values": "as above"}, {"step": "cyclo[CCCH2CHCHCCHCH]* → cyclo[CCCH2CHCCCHCH]* + H*", "values": "as above"}, {"step": "cyclo[CCCH2CHCCCHCH]* → cyclo[CCCHCHCCCHCH]* + H*", "values": "as above"}, {"step": "cyclo[C(CHCH3)CHCHCHCH]* → cyclo[C(CHCH2)CHCHCHCH]* + H*", "values": "as above"}, {"step": "cyclo[C(CHCH2)CHCHCHCH]* → cyclo[C(CCH2)CHCHCHCH]* + H*", "values": "as above"}, {"step": "cyclo[CCCHCHCCCHCH]* → CHCHCCCHCHCC*", "values": "as above"}, {"step": "cyclo[C(CCH2)CHCHCHCH]* → cyclo[C(CCH)CHCHCHCH]* + H*", "values": "as above"}, {"step": "cyclo[C(CCH)CHCHCHCH]* → cyclo[C(CCH)CCHCHCH]* + H*", "values": "as above"}, {"step": "CHCHCCCHCHCC* → CCCHCHCC* + C2H2*", "values": "as above"}, {"step": "cyclo[C(CCH)CCHCHCH]* → cyclo[C(CC)CCHCHCH]* + H*", "values": "as above"}, {"step": "C2H2* → CHC* + H*", "values": "as above"}, {"step": "CHC* → C2* + H*", "values": "as above"}, {"step": "2 H* → H2*, with no saddle by assumption", "times": "8", "values": "as above"}, {"step": "H2* → H2(g)", "times": "8", "values": "as above"}, {"step": "Ir* → Ir(s)", "values": "as above"}]}, "by_thermodynamics": {"about": "Each reactant's most favourable overall reaction by itself or with the film, whatever its rate, among the calculated solids and this network's gases, by rev-vdW-DF2's free energy at 300 °C.", "Ir(EtCp)(cod)": {"reaction": "Ir(EtCp)(cod)(g) → Ir(s) + 39/4 C(s) + 21/4 CH4(g)", "electronic energy, and free energy at 200, 300 and 400 °C with each gas at 1 bar, in eV": {"rev-vdW-DF2": [-5.79, -8.85, -9.42, -9.96], "r²SCAN+rVV10": [-5.97, -9.03, -9.59, -10.14], "optB88-vdW": [-5.98, -9.04, -9.61, -10.15], "RPBE": [-5.19, -8.25, -8.82, -9.37]}, "agreement": "The functionals agree on the sign at 300 °C, where they differ by up to 0.79 eV, or 8% of its mean size."}, "Al(CH3)3": {"reaction": "1/2 IrAl(s) + Al(CH3)3(g) → 1/2 IrAl3(s) + 3/4 C(s) + 9/4 CH4(g)", "electronic energy, and free energy at 200, 300 and 400 °C with each gas at 1 bar, in eV": {"rev-vdW-DF2": [-1.64, -1.99, -2.07, -2.14], "r²SCAN+rVV10": [-1.73, -2.08, -2.16, -2.23], "optB88-vdW": [-1.52, -1.87, -1.94, -2.01], "RPBE": [-1.53, -1.87, -1.95, -2.02]}, "agreement": "The functionals agree on the sign at 300 °C, where they differ by up to 0.22 eV, or 11% of its mean size."}, "H2": "none"}, "decomposition_in_the_gas": {"method": "Single points in Gaussian bases in our DFT code, on PBE0-D3(BJ) structures, for the single steps that a search with the learned potential OrbMol-v2 found likeliest. Saddles have transition-state theory's rates, and bonds that break without one a ceiling, from rejoining at every collision. The rates are for 10 Pa of the vapour in 100 Pa of N2, and are forward ones alone, so less is lost where the products rejoin. Surfaces, chains and routes of several steps aren't counted, and can be far faster. Against 5 measured rates of silanes' and aluminium alkyls' eliminations at high pressure, the rates were off by a mean factor of 18.1 in ωB97M-V, 19.8 in PBE0-D3(BJ) and 86.0 in r²SCAN-D4. As free-energy barriers, in ωB97M-V, 8 differences between them of over 0.2 eV (0.68 on average) were 29% off, and 100% had the right sign. So ωB97M-V missed our pass mark (tenfold, with differences under 50% off and 85% right in sign). No transition metal's rate was checked, nor the slowing at low pressure. These rates aren't in the simulation.", "Ir(EtCp)(cod)": {"fastest_at_400_°C": "Ir(EtCp)(cod) → Ir(cyclo[C(CH2)CHCHCHCH])(cod) + CH3", "doubts": ["A cyclic diene can pass its hydrogens to the metal and on to another ligand, or lose them as H2, in several steps, which the total lacks."], "log10 of a ceiling on the calculated channels' forward rate per second at 200, 300 and 400 °C": {"ωB97M-V": [-18.6, -12.0, -7.3], "PBE0-D3(BJ)": [-16.9, -10.6, -6.1], "r²SCAN-D4": [-13.4, -7.7, -3.7], "ωB97M(2)": [-18.9, -12.2, -7.5]}}, "Al(CH3)3": {"fastest_at_400_°C": "Al(CH3)3 → Al(CH3)2 + CH3", "log10 of a ceiling on the calculated channels' forward rate per second at 200, 300 and 400 °C": {"ωB97M-V": [-21.6, -14.8, -9.9], "PBE0-D3(BJ)": [-18.9, -12.6, -8.1], "r²SCAN-D4": [-17.6, -11.4, -7.1], "ωB97M(2)": [-21.1, -14.3, -9.6], "CCSD(T)": [-20.3, -13.7, -9.0]}}, "H2": {"fastest_at_400_°C": "H2 → 2 H", "log10 of a ceiling on the calculated channels' forward rate per second at 200, 300 and 400 °C": {"ωB97M-V": [-39.8, -31.6, -25.8], "PBE0-D3(BJ)": [-38.0, -30.1, -24.5], "r²SCAN-D4": [-39.4, -31.3, -25.6], "ωB97M(2)": [-39.8, -31.6, -25.8], "CCSD(T)": [-40.2, -31.9, -26.1]}}}}, "simulated_growth": {"about": "Simulated every 25 °C. Growth is the metal's atoms a nm² in the last cycle, and counts from 0.15. It's unlimited, as in chemical vapour deposition, if it's over 30 or if a dose of the precursor by itself still deposits over a quarter as much after 200 to 1,900 s of it, on the shared steps, which lack any traps or routes that this cycle's add. That deposit may then still be changing, by tenfold or more. What one reactant deposits otherwise is named at about that share, and etching is a net loss of the metal. Such rates assume an endless supply of gas. Self-limited growth needn't be saturated, since the cycle may clear the residues that stop a reactant by itself. A window is where growth is self-limited, the metal's share of the deposit is within 9 at.% of the film's, the precursor doesn't go on depositing with its residues, and no foreign solid is named. One is named only if it's favoured at the end of every dose (in unlimited growth, of the precursor's), among the elements and the incomplete set of compounds, nearly all binary, that were calculated. The face also has to hold over one atom a nm² of each of its foreign elements, even if only in whole ligands, so a solid may be favoured within a window too. Of several, the one that gains most for each of its atoms is named, though another may be more stable. Wherever growth passed those tests as self-limited, up to five cycles were also run with the precursor's dose 100 times as long, and likewise with that of any co-reactant with Al or Zn. The precursor's part of a deposit is its metal, and that co-reactant's is all the rest. Unless that part was then under 4.5 atoms a nm², or under 7.5 times the usual growth, whole runs followed with the dose 10 and 100 times as long, and one that swings gives its mean. A rise from one length to the next is steep if each usual dose's length adds over 0.15 atoms a nm², and over a quarter of the usual growth. Growth doesn't count as self-limited where that part passes 45 atoms a nm² (80 for the precursor on a metal, with a co-reactant of Si or B, or with one of Al or Zn where the precursor alone deposits under 0.15) with or after a steep rise, even if it then levels off. Where the hundredfold dose gave under 45, but over 13.5 and over 22.5 times the usual growth, a dose 1,000 times as long was run too, which counts only if its own rise is steep. All those runs start from the clean face, which a longer dose can poison sooner, so a rise can be missed. The amounts are given up to 400 °C, and not for the further runs. All four functionals put every checked deposition from a halide, a carbonyl or RuO4 too far uphill, by about half of its enthalpy's mean size, so a lack of growth, or etching, may be false even where they agree.", "doubt": "The precursor's carbon has no sink in the model's main runs, so any that stays shuts the face, and limits the growth by assumption. A lack of deposition by the precursor alone, or a window's upper end, is therefore no sign that it's stable. In the other limit, if its carbon can also become graphite with no barrier, which may be too easy, the precursor alone first goes on depositing at 400 °C in rev-vdW-DF2. Only bare C atoms and chains become graphite, so any other fragments can jam the face, and delay that by over 100 K. Growth counts as self-limited at 550 to 625 °C in r²SCAN+rVV10, but may not be saturated, since at up to 100 K less the deposit rises steeply with a longer dose.", "rev-vdW-DF2": {"°C": [100, 150, 200, 250, 300, 350, 400], "Ir in a cycle": [0, 0, 0.018, 0.012, 0, 0, 0], "Al in a cycle": [0, 0, 0.018, 0.57, 1.7, 10, 13], "Ir from the precursor alone, with no sink for its carbon": [0, 0, 0, 0, 0, 0, 0], "Ir from the precursor alone, if its residues can form solids, and its carbon graphite, with no barrier": [0, 0, 0, 0, 0.0091, 0.014, 0.23], "atoms from Al(CH3)3 alone, in one dose after a long exposure of the clean face": [0, 0, 0, 0.063, 0.54, 0, 0.016], "still_changing_in_the_last_cycle": "200 to 250 °C", "C left in broken ligands by its first dose": [19, 18, 16, 14, 13, 13, 14], "at_275_°C_where_the_cycles_give_no_growth": {"left_on_each_nm2": {"Al*": 16, "Al(CH3)*": 5.5, "CCCHCHCC*": 2.0, "CCHCHCHC*": 1.2}, "most_limiting_step": "Ir(EtCp)(cod)* → Ir(cyclo[CH2CH2CHCHCH2CHCHCH])(EtCp)* + H*, in the dose and purge of Ir(EtCp)(cod). Its barrier on the bare face is 0.48 eV. Made ten times faster both ways, it raises the growth a few cycles later from 0.0016 to 0.0038, the most of 57 tried that pile up no residue. Over the last 20 of 200 more cycles the mean growth is 0.00041 with that haste, and 2.9e-06 without."}}, "r²SCAN+rVV10": {"outcomes": {"50 to 300 °C": "no growth of IrAl", "325 to 350 °C": "no growth of IrAl, with solid Al4C3 favoured", "375 °C": "the cycles deposit an excess of the co-reactant's metal, with solid Al4C3 favoured; the co-reactant by itself, from the clean face, goes on depositing its own metal", "400 °C": "the cycles deposit an excess of the co-reactant's metal, with solid Al4C3 favoured", "425 to 450 °C": "no growth of IrAl, with solid C favoured", "475 to 500 °C": "the cycles deposit an excess of the co-reactant's metal, with solid Al4C3 favoured", "525 °C": "growth, off the film's composition, with solid Al4C3 favoured; the deposit rises steeply with a longer dose of Al(CH3)3, to several layers", "550 to 650 °C": "self-limited growth, off the film's composition"}, "°C": [100, 150, 200, 250, 300, 350, 400], "Ir in a cycle": [0, 0, 0.011, 0.062, 0.0084, 0, 0], "Al in a cycle": [0, 0, 0, 0.13, 0.36, 0.94, 1.6], "Ir from the precursor alone, with no sink for its carbon": [0, 0, 0, 0.0074, 0, 0, 0], "Ir from the precursor alone, if its residues can form solids, and its carbon graphite, with no barrier": [0, 0, 0, 0.008, 0, 0, 0], "atoms from Al(CH3)3 alone, in one dose after a long exposure of the clean face": [0, 0, 0, 0, 0, 0.14, 0.021], "still_changing_in_the_last_cycle": "250 to 300 and 400 to 425 °C", "C left in broken ligands by its first dose": [19, 19, 19, 19, 18, 16, 17], "at_350_°C_where_the_cycles_give_no_growth": {"left_on_each_nm2": {"Al*": 16, "Al(CH3)*": 5.1, "CCCHCHCC*": 2.5, "AlH*": 0.91}, "most_limiting_step": "None was confirmed. Making CCHCHCCC* → CCHCHC* + C2* ten times faster both ways raises the growth a few cycles later from 0.0014 to 0.0032, the most of 55 tried that pile up no residue, but that gain fades. Over the last 20 of 200 more cycles the mean growth is 0.0001 with that haste, and 3.5e-08 without. No other step was followed so long."}}, "optB88-vdW": {"outcomes": {"50 to 150 °C": "no growth of IrAl", "175 °C": "no growth of IrAl, with solid C favoured", "200 °C": "no growth of IrAl", "225 °C": "no growth of IrAl, with solid C favoured", "250 to 300 °C": "no growth of IrAl, with solid Al4C3 favoured", "325 to 475 °C": "the cycles deposit an excess of the co-reactant's metal, with solid Al4C3 favoured", "500 °C": "self-limited growth, off the film's composition, with solid Al4C3 favoured", "525 to 575 °C": "self-limited growth, off the film's composition", "600 to 650 °C": "growth, off the film's composition; the co-reactant by itself, from the clean face, goes on depositing its own metal"}, "°C": [100, 150, 200, 250, 300, 350, 400], "Ir in a cycle": [0, 0, 0, 0, 0.0065, 0.018, 0.011], "Al in a cycle": [0, 0, 0, 0.32, 0.83, 5.8, 7.5], "Ir from the precursor alone, with no sink for its carbon": [0, 0, 0, 0, 0, 0, 0], "Ir from the precursor alone, if its residues can form solids, and its carbon graphite, with no barrier": [0, 0, 0, 0, 0.0061, 0.029, 0.48], "still_changing_in_the_last_cycle": "200, 250 and 375 °C", "C left in broken ligands by its first dose": [12, 16, 18, 17, 17, 16, 15], "at_300_°C_where_the_cycles_give_no_growth": {"left_on_each_nm2": {"Al*": 16, "Al(CH3)*": 5.4, "CCCHCHCC*": 1.9, "CCHCHCCC*": 0.96}, "most_limiting_step": "None was confirmed. Making cyclo[CCCHCHCH]* + C2* → cyclo[C(CC)CCHCHCH]* ten times faster both ways raises the growth a few cycles later from 0.0062 to 0.013, the most of 57 tried that pile up no residue, but that gain fades. Over the last 20 of 200 more cycles the mean growth is 0.0034 with that haste, and 0.0034 without. No other step was followed so long."}}, "RPBE": {"outcomes": {"50 °C": "no growth of IrAl, with solid C favoured", "75 to 300 °C": "no growth of IrAl", "325 to 375 °C": "no growth of IrAl, with solid C favoured", "400 to 475 °C": "the cycles deposit an excess of the co-reactant's metal, with solid C favoured", "500 to 650 °C": "the cycles deposit an excess of the co-reactant's metal"}, "°C": [100, 150, 200, 250, 300, 350, 400], "Ir in a cycle": [0, 0, 0, 0, 0, 0, 0], "Al in a cycle": [0, 0, 0, 0, 0, 0.03, 1.6], "Ir from the precursor alone, with no sink for its carbon": [0, 0, 0, 0, 0, 0, 0], "Ir from the precursor alone, if its residues can form solids, and its carbon graphite, with no barrier": [0, 0, 0, 0, 0, 0, 0], "still_changing_in_the_last_cycle": "350 °C", "C left in broken ligands by its first dose": [0, 0, 0, 0, 0, 0, 0], "at_375_°C_where_the_cycles_give_no_growth": {"left_on_each_nm2": {"Al*": 16, "Al(CH3)*": 5.6, "CCHCHCHC*": 0.06}, "most_limiting_step": "The face is still slowly filling with C, of which the doses remove less than they bring."}}, "rev-vdW-DF2, if every adsorbate crowds every other": {"50 to 275 °C": "no growth of IrAl", "300 to 425 °C": "no growth of IrAl, with solid C favoured", "450 to 475 °C": "no growth of IrAl, with solid C favoured; the co-reactant by itself, from the clean face, goes on depositing its own metal", "500 to 550 °C": "the cycles deposit an excess of the co-reactant's metal, with solid C favoured", "575 to 650 °C": "the cycles deposit an excess of the co-reactant's metal"}}, "one_simulated_cycle": {"about": "Cycle 100 of rev-vdW-DF2's simulation at 500 °C, on each nm². Only the largest amounts are given.", "doses": [{"dose": "Ir(EtCp)(cod)", "gases_given_off_less_taken_up": {"H2(g)": 1.6, "Ir(EtCp)(cod)(g)": -0.18}, "left_after_its_purge": {"Al*": 16, "AlH*": 5.4, "C2*": 2.5, "CCCHCCC*": 0.24, "CCCHCHCC*": 0.1, "CCHCHCC*": 0.06}, "change_in_solids": {"Al(s)": -0.65, "Ir2Al9(s)": 0.083}}, {"dose": "Al(CH3)3", "gases_given_off_less_taken_up": {"H2(g)": 37, "Al(CH3)3(g)": -13, "C2H2(g)": 8.0, "CH3(g)": 0.84, "CH4(g)": 0.015}, "left_after_its_purge": {"Al*": 16, "Al(CH3)*": 6.1, "cyclo[C(CC)CCHCHCH]*": 1.0, "CCCHCHCC*": 1.0, "CCHCHCC*": 0.81, "CCCHCCC*": 0.73}, "change_in_solids": {"Al(s)": 12}}, {"dose": "H2", "gases_given_off_less_taken_up": {"H2(g)": -18, "C2H4(g)": 6.7, "CH4(g)": 6.4, "cyclo[C(CCH2)CHCHCHCH](g)": 0.41, "cyclo[C(CHCH3)CHCHCHCH](g)": 0.088, "C2H2(g)": 0.057}, "left_after_its_purge": {"Al*": 16, "AlH*": 5.5, "C2*": 2.6}, "change_in_solids": {"Al(s)": 0.54}}]}, "simulated_window_up_to_400_°C": {"rev-vdW-DF2": "none", "r²SCAN+rVV10": "none", "optB88-vdW": "none", "RPBE": "none", "agreement": "No functional has one.", "rev-vdW-DF2, if every adsorbate crowds every other": "none"}}